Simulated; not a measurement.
{"reaction": "Hf(NMe2)3(OiPr) → Hf(NMe2)3(OH) + propene", "what": "Loss of an alkene from OiPr in tris(dimethylamido)(isopropoxo)hafnium, in the gas", "ligands": {"NMe2": "dimethylamido", "OiPr": "isopropoxo", "OH": "hydroxo"}, "about": "Each species is calculated as one uncharged molecule in vacuum, in its lowest form found, whatever its form in a real solid, liquid or vapour. Molecules are chosen to fill series, and some have never been made.", "series": ["Loss of an alkene from OiPr in M(NMe2)3(OiPr), in the gas", "Loss of an alkene from X in Hf(NMe2)3X, in the gas", "Loss of an alkene from OiPr in Hf(OiPr)Z3, in the gas"], "method": {"program": "The DFT code, in Gaussian basis sets, with all electrons and scalar relativity (X2C).", "structures": "Shapes, conformers and spins were searched with the learned potential OrbMol-v2. The lowest few of each spin were then relaxed in PBE0-D3(BJ), which also gave the harmonic vibrations. That used x2c-TZVPPall on C and H, and the energies' basis on other atoms.", "energies": "Single points on those structures, each with a search for lower electronic states, in x2c-TZVPPall (quadruple zeta from K on) with added diffuse functions, and with no counterpoise correction. Open shells are unrestricted, and so is a singlet where that lowers it. Each species has the spin that is lowest in ωB97M-V, which is the main method. ωB97M(2) is a double hybrid.", "CCSD(T)": "On restricted Hartree–Fock orbitals, in x2c-TZVPPall, plus MP2's change on going to x2c-QZVPPall with added diffuse functions. Hf to Hg instead have cc-pwCVTZ-PP and cc-pwCVQZ-PP, with core potentials. The valence is correlated, with any shells just under it, and the rest is frozen. It isn't extrapolated to a complete basis.", "thermal_terms": "An ideal gas at 1 bar, of rigid rotors with PBE0-D3(BJ)'s unscaled harmonic vibrations. The entropy of modes under about 100 cm⁻¹ is damped by Grimme's formula. Only one conformer counts, so entropies and free energies of floppy molecules are rough. All the methods share these terms, and the spin–orbit shift.", "charges_and_bond_orders": "Intrinsic charges and spin populations come from the DFT code's own form of intrinsic atomic orbitals, and bond orders are Wiberg–Mayer indices in similar orbitals.", "spin_orbit_coupling": "Its shift is that of self-consistent two-component PBE0, in a triple-zeta basis with spin–orbit core potentials on heavy atoms. A light degenerate radical has its first-order lowering instead, and a free F, Cl or Br atom has its hydride's shift plus that lowering (an atom's from the DFT code's built-in PBE atom)."}, "check_against_measurements": "This kind of step is unchecked, as the check had no such case. On 16 measured enthalpies of reductive elimination (of H2, CH4, SiH4 or a halogen, mostly from groups 13 and 14), ωB97M-V is off by a mean of 11 kJ/mol (3.7%), and passes the marks that were set beforehand.", "check_of_the_search": "Of 139 random reactions that were searched again, with 2.5 times the effort and other random starts, 0 of 263 species and 2 of 32 saddles came out over 4 kJ/mol lower. The largest fall in a barrier was 41 kJ/mol (13%). The reaction enthalpies moved by a mean of 0.1 kJ/mol (0.04%). That leaves out 1 whose repeat hadn't ended.", "products_less_reactants": {"enthalpy_at_298_K_kJ_per_mol": {"ωB97M-V": 69.0, "PBE0-D3(BJ)": 79.0, "r²SCAN-D4": 73.2, "ωB97M(2)": 73.3, "CCSD(T)": 68.9}, "agreement": "The 5 values agree on its sign. They span 10 kJ/mol, or 15% of ωB97M-V's.", "its_parts_kJ_per_mol": {"ωB97M-V electronic energy": 81.1, "spin–orbit shift": 0.0, "PBE0-D3(BJ) zero-point energy": -15.2, "heating to 298 K": 3.0}, "PBE0-D3(BJ)_entropy_at_298_K_J_per_mol_K": 188, "ωB97M-V_Gibbs_energy_at_1_bar_kJ_per_mol": {"298 K": 13, "500 K": -29, "700 K": -70}, "D3(BJ)_dispersion's_part_of_PBE0's_value_kJ_per_mol": 14.2}, "barrier": {"path": "One step, in the reactant's spin, in which a hydrogen moves from the alkyl group's second carbon to the ligand's donor atom, whose bond to that group breaks. No other mechanism was searched, and one may be faster.", "search": "It's the lowest found in 48 tries with the learned potential OrbMol-v2, refined in PBE0-D3(BJ). Only the potential's own saddle, which lies close by, was followed downhill to both sides.", "check_against_measurements": "This kind of step is unchecked, as the check had no such case. A check on 9 measured activation energies (of β-hydride elimination from alkyls of B, Al and Ga, and of the decay of SiH4, Si2H6 and GeH4) missed its marks, as only 5 gave a saddle in PBE0. With ωB97M-V added for such saddles, 9 of the same cases give one, and ωB97M-V is off by a mean of 10 kJ/mol (6.3%), and most on Si2H6, whose saddle lies under its products. Its changes between like molecules are 83% off, and too few are clear for a verdict.", "from_the_separate_reactants_to_the_saddle_without_tunnelling": {"enthalpy_at_298_K_kJ_per_mol": {"ωB97M-V": 270.1, "PBE0-D3(BJ)": 264.4, "r²SCAN-D4": 247.9, "ωB97M(2)": 269.6, "CCSD(T)": 275.2}, "agreement": "The 5 values agree on its sign. They span 27 kJ/mol, or 10% of ωB97M-V's.", "its_parts_kJ_per_mol": {"ωB97M-V electronic energy": 291.3, "spin–orbit shift": -0.2, "PBE0-D3(BJ) zero-point energy": -21.7, "heating to 298 K": 0.6}, "PBE0-D3(BJ)_entropy_at_298_K_J_per_mol_K": 2, "ωB97M-V_Gibbs_energy_at_1_bar_kJ_per_mol": {"298 K": 269, "500 K": 269, "700 K": 267}, "D3(BJ)_dispersion's_part_of_PBE0's_value_kJ_per_mol": -1.4}, "saddle_in_PBE0-D3(BJ)": {"imaginary_wavenumber_cm⁻¹": 1896, "breaking": [{"bond": "C–H", "length_Å": 1.327, "order": 0.43}, {"bond": "O–C", "length_Å": 1.99, "order": 0.37}], "forming": [{"bond": "O–H", "length_Å": 1.326, "order": 0.32}], "moving_hydrogen's_intrinsic_charge_e": 0.34, "centre's_intrinsic_charge_e": 1.41, "atoms_Å": "Hf 0.000 0.000 0.000; C -2.624 -1.410 0.525; N -1.667 -1.073 -0.499; C -2.061 -1.570 -1.790; H -2.741 -2.498 0.635; H -2.313 -1.017 1.499; H -3.623 -0.998 0.311; H -1.328 -1.291 -2.549; H -3.039 -1.170 -2.103; H -2.151 -2.667 -1.797; C 2.013 0.135 -2.415; N 0.832 0.625 -1.755; C 0.241 1.736 -2.456; H 1.793 -0.223 -3.432; H 2.448 -0.696 -1.856; H 2.785 0.915 -2.510; H -0.662 2.088 -1.944; H -0.056 1.464 -3.480; H 0.927 2.594 -2.532; C 1.315 -2.655 1.078; N 1.309 -1.221 0.972; C 2.382 -0.611 1.719; H 0.483 -3.085 0.517; H 1.223 -2.990 2.123; H 2.246 -3.090 0.684; H 2.330 -0.854 2.791; H 2.348 0.481 1.637; H 3.369 -0.934 1.357; C -3.105 2.290 0.740; C -1.849 3.007 1.061; C -1.503 3.376 2.374; O -0.530 1.517 1.086; H -3.397 1.635 1.559; H -3.892 3.043 0.614; H -3.032 1.709 -0.178; H -1.339 3.491 0.235; H -0.855 4.232 2.517; H -0.748 2.315 2.122; H -2.217 3.167 3.164"}}, "rates": {"method": "Transition-state theory for this one path, with no tunnelling or recrossing. It's capped where the step or its reverse would outrun the collisions of hard spheres 5 Å across. It's the forward rate alone, in the high-pressure limit, so a small molecule at a reactor's pressure can be far slower, and a surface far faster. The rates aren't checked against measurements, and an error of 10 kJ/mol changes one 8-fold at 300 °C. The methods share their entropies, whose error can be tenfold too, and isn't in the spread.", "200 °C": {"log10_of_the_rate_per_s": {"ωB97M-V": -16.7, "PBE0-D3(BJ)": -16.0, "r²SCAN-D4": -14.2, "ωB97M(2)": -16.6, "CCSD(T)": -17.2}, "spread_across_methods_in_powers_of_ten": 3.0, "in_ωB97M-V": {"set_by": "the saddle", "ΔH_kJ_per_mol": 271, "log10_of_the_prefactor_of_exp(−ΔH/RT)_per_s": 13.2}}, "300 °C": {"log10_of_the_rate_per_s": {"ωB97M-V": -11.4, "PBE0-D3(BJ)": -10.8, "r²SCAN-D4": -9.3, "ωB97M(2)": -11.3, "CCSD(T)": -11.8}, "spread_across_methods_in_powers_of_ten": 2.5, "in_ωB97M-V": {"set_by": "the saddle", "ΔH_kJ_per_mol": 271, "log10_of_the_prefactor_of_exp(−ΔH/RT)_per_s": 13.4}}, "400 °C": {"log10_of_the_rate_per_s": {"ωB97M-V": -7.6, "PBE0-D3(BJ)": -7.2, "r²SCAN-D4": -5.9, "ωB97M(2)": -7.6, "CCSD(T)": -8.0}, "spread_across_methods_in_powers_of_ten": 2.1, "in_ωB97M-V": {"set_by": "the saddle", "ΔH_kJ_per_mol": 272, "log10_of_the_prefactor_of_exp(−ΔH/RT)_per_s": 13.5}}}, "species": [{"species": "Hf(NMe2)3(OiPr)", "name": "tris(dimethylamido)(isopropoxo)hafnium", "formula": "C9H25HfN3O", "spin": "singlet", "starts_relaxed": {"by the learned potential": 40, "by DFT, until clearly higher": 2}, "in_PBE0-D3(BJ)": {"bonds_to_the_centre": [{"ligand": "NMe2", "count": 3, "distances_Å": {"Hf–N": 2.034}, "bond_order": 0.96, "relaxed_force_constant_N_per_m": 305, "ligand's_intrinsic_charge_e": -0.34}, {"ligand": "OiPr", "count": 1, "distances_Å": {"Hf–O": 1.93}, "bond_order": 0.97, "relaxed_force_constant_N_per_m": 355, "ligand's_intrinsic_charge_e": -0.38}], "angles_degrees": {"N–Hf–N": [106, 108], "N–Hf–O": [111, 112]}, "centre's_charge_e": {"intrinsic": 1.41, "Bader": 2.5}, "dipole_moment_D": 0.59, "highest_filled_level_eV": -5.83, "orbital_gap_eV": 5.54, "zero_point_energy_kJ_per_mol": 896.0, "entropy_at_298_K_J_per_mol_K": 661, "strongest_harmonic_infrared_bands_[cm⁻¹,km/mol]": [[991, 367], [1223, 511], [1291, 141], [2963, 696], [2995, 350]], "atoms_Å": "Hf 0.000 0.000 0.000; C -2.567 -1.614 0.148; N -1.422 -1.291 -0.669; C -1.479 -1.933 -1.957; H -2.631 -2.692 0.354; H -2.519 -1.099 1.113; H -3.511 -1.318 -0.333; H -0.615 -1.654 -2.564; H -2.385 -1.652 -2.514; H -1.485 -3.029 -1.866; C 0.290 1.641 -2.480; N 0.994 0.721 -1.621; C 2.349 0.500 -2.053; H 0.774 2.628 -2.516; H -0.737 1.799 -2.133; H 0.227 1.270 -3.514; H 2.857 -0.191 -1.378; H 2.928 1.436 -2.078; H 2.388 0.072 -3.065; C 1.489 -2.478 1.258; N 1.361 -1.056 1.075; C 2.332 -0.317 1.846; H 0.734 -3.008 0.674; H 1.365 -2.768 2.312; H 2.477 -2.841 0.939; H 2.237 -0.509 2.925; H 2.214 0.762 1.698; H 3.362 -0.572 1.556; C 0.005 3.046 2.584; C -1.137 2.599 1.690; C -1.502 3.660 0.667; O -0.803 1.409 1.046; H 0.890 3.264 1.980; H -0.261 3.947 3.141; H 0.260 2.261 3.298; H -2.016 2.406 2.320; H -1.812 4.586 1.156; H -2.321 3.313 0.035; H -0.642 3.876 0.029"}}, {"species": "Hf(NMe2)3(OH)", "name": "tris(dimethylamido)(hydroxo)hafnium", "formula": "C6H19HfN3O", "spin": "singlet", "starts_relaxed": {"by the learned potential": 32, "by DFT, until clearly higher": 2}, "in_PBE0-D3(BJ)": {"bonds_to_the_centre": [{"ligand": "NMe2", "count": 3, "distances_Å": {"Hf–N": 2.029}, "bond_order": 0.97, "relaxed_force_constant_N_per_m": 310, "ligand's_intrinsic_charge_e": -0.33}, {"ligand": "OH", "count": 1, "distances_Å": {"Hf–O": 1.945}, "bond_order": 0.96, "relaxed_force_constant_N_per_m": 287, "ligand's_intrinsic_charge_e": -0.42}], "angles_degrees": {"N–Hf–N": [106, 107, 108], "N–Hf–O": [111, 114]}, "centre's_charge_e": {"intrinsic": 1.44, "Bader": 2.51}, "dipole_moment_D": 0.73, "highest_filled_level_eV": -5.86, "orbital_gap_eV": 5.53, "zero_point_energy_kJ_per_mol": 671.5, "entropy_at_298_K_J_per_mol_K": 585, "strongest_harmonic_infrared_bands_[cm⁻¹,km/mol]": [[991, 384], [1292, 152], [2965, 686], [2998, 293], [4026, 160]], "atoms_Å": "Hf 0.000 0.000 0.000; C 2.378 0.902 1.611; N 1.035 1.252 1.215; C 0.592 2.480 1.823; H 2.690 -0.043 1.156; H 3.106 1.668 1.304; H 2.467 0.783 2.701; H 0.613 2.422 2.922; H -0.431 2.710 1.521; H 1.228 3.329 1.534; C -2.790 -0.034 1.165; N -1.967 0.499 0.106; C -2.717 1.335 -0.795; H -2.210 -0.686 1.826; H -3.627 -0.630 0.773; H -3.221 0.764 1.787; H -3.150 2.205 -0.277; H -2.077 1.710 -1.596; H -3.553 0.790 -1.258; C 1.541 1.397 -2.384; N 0.604 0.424 -1.889; C 0.042 -0.384 -2.945; H 1.068 2.088 -3.098; H 2.384 0.922 -2.908; H 1.946 1.989 -1.562; H -0.671 -1.115 -2.546; H -0.503 0.225 -3.681; H 0.813 -0.947 -3.491; O 0.277 -1.854 0.518; H 0.541 -2.751 0.349"}}, {"species": "propene", "name": "propene", "formula": "C3H6", "smiles": "C=CC", "spin": "singlet"}], "run_times": ["search over shapes, conformers and spins, with the learned potential OrbMol-v2, 3 runs (9 to 39 atoms): 18 to 531 s each on 4 vCPUs (AMD EPYC).", "PBE0-D3(BJ) relaxations and vibrations, in the DFT code, 2 runs (30 to 39 atoms): 435 to 806 s each on 16 vCPUs (AMD EPYC).", "single points in four functionals, with PBE0's charges and bond orders, in the DFT code, 3 runs (30 to 39 atoms): 138 to 340 s each on 16 vCPUs (AMD EPYC).", "PBE0-D3(BJ) relaxations and vibrations, in the DFT code (9 atoms): 12 s on 4 vCPUs (AMD EPYC).", "single points in four functionals, with PBE0's charges and bond orders, in the DFT code (9 atoms): 27 s on 4 vCPUs (AMD EPYC).", "PBE0 single points without and with spin–orbit coupling, in the DFT code, 2 runs (39 atoms): 29 to 40 s each on 16 vCPUs (AMD EPYC, Intel Xeon).", "CCSD(T) in a triple-zeta basis, and MP2 in a quadruple-zeta one, in the DFT code, 3 runs (30 to 39 atoms): 64 to 141 s each on one H200.", "PBE0 single points without and with spin–orbit coupling, in the DFT code (30 atoms): 16 s on 8 vCPUs (AMD EPYC).", "PBE0 single points without and with spin–orbit coupling, in the DFT code (9 atoms): 4 s on 4 vCPUs (AMD EPYC).", "CCSD(T) in a triple-zeta basis, and MP2 in a quadruple-zeta one, in the DFT code (9 atoms): 7 s on 8 vCPUs (AMD EPYC).", "search for the saddle point, with the learned potential OrbMol-v2 (39 atoms): 1,792 s on 4 vCPUs (AMD EPYC).", "PBE0-D3(BJ) saddle search and vibrations, in the DFT code (39 atoms): 464 s on 16 vCPUs (AMD EPYC)."]}